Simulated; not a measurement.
{"formula": "Pa(SO4)2F", "space_group": "P-3m1", "property": "electric field gradients and quadrupole couplings", "method": {"name": "r²SCAN", "program": "dft", "known_error": "In our tests on 74 crystals, 83 quadrupole couplings of various elements lay typically 10% from the measured ones, and within 25% four times in five, though small ones can be far off."}, "notes": ["The gradients are for atoms at rest. Vzz is the tensor's principal value of largest size. A coupling is the size of eQVzz/h, for the isotope's tabulated quadrupole moment Q (Stone, IAEA, INDC(NDS)-0833, 2021). A site's number counts its element's sites in the structure's order. The gradients are calculated with harder PAW data than usual, which can change the gradients at elements other than Pa by about a tenth.", "Spin–orbit coupling is left out, which can move the gradients at and beside Pa. In our tests it moved some heavy elements' by next to nothing, and Bi's in Bi₂Se₃ by over half.", "The remaining notes are on the crystal's structure and ground state.", "Few compounds of Pa have been made, so a missing competing phase is likelier than usual.", "Where empty 5f levels set the gap, that in r²SCAN can be far narrower than a hybrid functional's, and we haven't tested it against measurement.", "With spin–orbit coupling a gap in r²SCAN is usually too narrow, so it needn't be nearer the real one than the gap without."], "values": {"sites": {"Pa": {"Vzz_1e21_V_per_m2": 17.7, "asymmetry": 0.0, "Vzz_axis": "along c (towards a neighbouring F)"}, "S": {"Vzz_1e21_V_per_m2": -4.87, "asymmetry": 0.0, "isotope": "33S", "quadrupole_coupling_size_MHz": 8.17, "highest_NQR_line_MHz": 4.09}, "O1": {"Vzz_1e21_V_per_m2": 11.8, "asymmetry": 0.0, "isotope": "17O", "quadrupole_coupling_size_MHz": 7.32, "highest_NQR_line_MHz": 2.19}, "O2": {"Vzz_1e21_V_per_m2": 14.7, "asymmetry": 0.05, "isotope": "17O", "quadrupole_coupling_size_MHz": 9.07, "highest_NQR_line_MHz": 2.72}, "F": {"Vzz_1e21_V_per_m2": 11.1, "asymmetry": 0.0}}}, "structure": {"cell": {"a": 6.013, "c": 4.656}, "sites": [["Pa", "1a", 0, 0, 0], ["S", "2d", "1/3", "2/3", 0.2924], ["O", "2d", "1/3", "2/3", 0.5989], ["O", "6i", 0.2009, 0.7991, 0.1731], ["F", "1b", 0, 0, 0.5]], "relaxed_in": "r²SCAN", "starting_structure": "a calculated one from the Alexandria database"}, "ground_state": {"method": "r²SCAN", "program": "dft", "energy_above_hull_meV_per_atom": 0, "magnetic_order": "none"}, "run_times": {"this_property": ["r²SCAN single point with electric field gradients (12 atoms, 252 k-points, 800 eV cutoff): 37 s on 4 vCPUs (Intel Xeon)."]}}